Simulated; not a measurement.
{"formula": "PbAs2O6", "space_group": "P-31m", "property": "point defect", "of": {"defect": "interstitial As"}, "method": {"name": "HSE06 supercell at one k-point, with the atoms held where r²SCAN left them after a search in PBEsol, and corrected for its size", "program": "VASP 6.6.1, with our DFT code for the band gap and the permittivities, and pydefect 0.10.1 for the correction"}, "notes": ["Charges from +3 to −1 were calculated, in a supercell of 72 atoms whose images lie 9.8 Å apart. There, at one mean-value k-point, away from Γ, VASP relaxed 19 defect structures with PBEsol, and then, with r²SCAN, the best at each charge that the defect held. A relaxation stops, often at its first step in the second functional, once it is predicted to gain under 4 meV more in the first or 8 meV in the second, and that gain is counted. One that runs out of steps may have up to 50 meV left. The size correction (after Kumagai and Oba) uses a static permittivity of 15 to 26 by axis.", "The search stops at a charge of +3, though the defect has more electrons to lose. So a level may be missing where the Fermi level is low.", "Each charge's spin was chosen at a k-point that splits degenerate levels, and in PBEsol unless another came close there, so a higher one may be the true one. Only its likeliest places were calculated, so a lower one may have been missed. Only the nearest neighbours are listed, so longer bonds may be left out.", "The remaining notes are on the crystal's structure and ground state.", "The gap in r²SCAN is typically 20 to 30% too narrow, by our tests.", "With spin–orbit coupling a gap in r²SCAN is usually too narrow, so it needn't be nearer the real one than the gap without."], "caution": "Some of these results are doubtful; see the notes after them.", "structure": {"cell": {"a": 4.889, "c": 5.528}, "sites": [["Pb", "1a", 0, 0, 0], ["As", "2d", "1/3", "2/3", 0.5], ["O", "6k", 0.3841, 0, 0.3127]], "relaxed_in": "r²SCAN", "starting_structure": "a calculated one from the Materials Project"}, "values": {"host_band_gap_eV": 3.86, "stable_charges": null, "transition_levels": [{"charges": "+3/+1", "above_valence_band_eV": 1.54, "below_conduction_band_eV": 2.32}, {"charges": "+1/0", "above_valence_band_eV": 2.54, "below_conduction_band_eV": 1.32}, {"charges": "0/-1", "above_valence_band_eV": 2.72, "below_conduction_band_eV": 1.14}]}, "ground_state": {"method": "r²SCAN", "program": "our DFT code", "energy_above_hull_meV_per_atom": 0, "magnetic_order": "none"}, "notes_on_the_results": {"notes": ["VASP then ran HSE06 on five of the defect's structures and on the perfect cell, with the atoms held. Those are the states that were stable in r²SCAN or might become so, and the hybrid hasn't tested any other charge. The valence-band top is the perfect cell's highest level, moved by r²SCAN's step from its k-point to the true top, and the gap of 3.9 eV is HSE06's by our DFT code. These values leave out spin–orbit coupling, which narrows the ground state's gap by 0.17 eV.", "The study in r²SCAN has these doubts. A separate search, for the crystal's doping limits, found this defect lower, with a formation energy at the valence-band top of −0.84 eV at a charge of +5. So which charges are stable isn't settled, nor is any level or energy that this undercuts. The hybrid ran only on its structures, so a level beside a charge of +5 isn't settled here either.", "As the Fermi level rises through the gap, the defect's charge seems to go from +3 to +1, then 0, then −1. (+3/+1) lies 1.54 eV above the valence-band top and 2.32 eV below the conduction-band bottom. It takes more than one electron at once (negative U), and there the charge +2 lies 0.13 eV higher. (+1/0) lies 2.54 eV above the valence-band top and 1.32 eV below the conduction-band bottom. (0/−1) lies 2.72 eV above the valence-band top and 1.14 eV below the conduction-band bottom.", "Counting from the valence-band top, the study from r²SCAN's energies, in the same gap, has (+3/+1) at 1.47 eV; (+1/0) at 2.28 eV; (0/−1) at 2.83 eV.", "At a charge of +3, it has 3 O at 1.87 Å. At a charge of +1, it has 3 O at 1.93 Å and 1 As at 2.33 Å. At a charge of 0, with one unpaired electron and 51% of the atoms' spin on two As and one O, it has 3 O at 1.74 to 1.85 Å, and one O atom has moved 1.5 Å away from it. At a charge of −1, it has 1 O at 1.70 Å, and one O atom has moved 1.6 Å away from it.", "The charge 0 is stable by only 0.09 eV, which is within this method's error, so it may not be stable at all. In such a compound of Pb, HSE06's gap may be too wide as well as too narrow, and the levels' depths err with it."], "on_the_method": {"known_error": "This sort of defect wasn't checked systematically, but donors' levels deeper than 0.1 eV were 0.3 eV from measured ones on average, and anion vacancies' 0.5 eV."}}, "run_times": {"this_property": ["Our DFT code, r²SCAN single point (9 atoms, 81 k-points): 6 s on 4 vCPUs (Intel Xeon).", "Our DFT code, HSE06 single point with band energies (9 atoms, 4×4×4 k-mesh, bands at 1 k-point): 9 s on 16 vCPUs (Intel Xeon).", "Our DFT code, r²SCAN single point with band energies (9 atoms, 6×6×6 k-mesh, bands at 4 k-points): 6 s on 4 vCPUs (Intel Xeon).", "Our DFT code, r²SCAN DFPT Γ-point phonons, permittivity and Born charges with their ground state (9 atoms, 81 k-points, further k-points of its own for the field's response): 8 s on 16 vCPUs (AMD EPYC).", "pydefect, finite-size charge corrections, 25 runs: 2 to 5 s each on 4 vCPUs, summing to 79 s.", "Its runs, timed or not, include those on the perfect crystal, and the semilocal search for the defect's structures."]}}